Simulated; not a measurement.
{"fragment": "SiH3", "formula": "SiH3", "covered_by": "Me-amd*, 4 in the cell, or 2.4 a nm²", "abbreviations": {"Me-amd": "N,N'-dimethylacetamidinate, C4H9N2"}, "face": "Ru(10-15)", "about": "Part of a network of reactions for the thermal atomic layer deposition of Ru on itself. The slab was cut from the crystal at rev-vdW-DF2's lattice (a = 2.711, c = 4.276 Å), and is 7.2 Å thick, with its lowest 50% of atoms held. It has narrow (0001) terraces, between steps of both close-packed sorts. In rev-vdW-DF2's tests of this slab with Cl, CO and an adatom, a finer k-mesh than the energies' moved an energy of adsorption by up to 0.01 eV (0.6%), a wider cell (where the site was the same) by 0.01 eV (0.6%), and more held layers by 0.13 eV (7.0%), where the percentages are of those energies' mean size.", "method": "Plane-wave PAW DFT in our DFT code. rev-vdW-DF2 made the structures and vibrations, from starts that learned potentials proposed, and r²SCAN+rVV10, optB88-vdW and RPBE are single points on those structures. optB88-vdW is close kin to rev-vdW-DF2, so their agreement shows little. RPBE has no dispersion, so it binds large fragments too weakly, to the slab and to each other. A star marks what is adsorbed. Energies are electronic, with no zero-point energy unless they say so. PET-MAD ran with D3 dispersion. The slab is Ru100, with its lowest 50 atoms held, in a cell of 1.69 nm² by 25 Å, with a dipole correction. Its k-mesh is 2×2 shifted for structures and 2×2 shifted for energies, which are extrapolated from a Gaussian smearing of 0.2 eV. Each energy had a search for lower electronic states. rev-vdW-DF2's also tested for a magnet, and the other methods have spin only where it found one. In a bond or a structure the slab's atoms are marked (s) and the layer's (l), and z is from the slab's highest atom under the layer alone. Atoms count as bonded within 1.22 times the sum of their covalent radii plus 0.1 Å, and hollows of different stacking aren't told apart. Wavenumbers are with the slab held still, so by the reduced mass the stretch of a bond to one of its atoms is too low, by up to about half where that atom is much the lighter. The layer is held still too, so the stretch of a heavy atom's bond to one of its light atoms can be several times too low. The layer's copies are spectators, and whatever the equation names is added to them. Every structure has that same count, which stay whole on the slab but are arranged anew, and its energy is taken against the layer alone, as its own search arranged it, which needn't be the lowest way. What is added can squeeze the spectators into the rest of a small cell, which can cost more than on a wide face at this coverage. Only a metal atom that is added, bare or in a complex, may bond to spectators, and not if one of its ligands is their like. Any other bond to one counts as another species, and so as another step. Whether such a layer would form, or last at a process's temperature, isn't tested here.", "the_layer_alone_in_rev-vdW-DF2": {"copies_by_their_bonds": {"N to 1 Ru (×2)": 4}}, "known_errors": ["Against 9 binding energies of H, O and small molecules on Ru, Rh and Ir, derived from measurements, the mean absolute error was 0.33 eV (29% of the mean size) in rev-vdW-DF2, 0.49 (43%) in r²SCAN+rVV10, 0.33 (29%) in optB88-vdW and 0.29 (25%) in RPBE. In rev-vdW-DF2, all of them were too strong. RPBE's error is mostly that of NH₃ and two alkanes, which it binds too weakly or not at all. In rev-vdW-DF2, 7 differences between them of over 0.2 eV (0.61 on average) were 25% off, and 100% had the right sign. So rev-vdW-DF2 missed our pass mark (0.2 eV and 25%, with differences under 50% off and 85% right in sign). Trends between faces are barely tested. No measured case had a halogen, a precursor or a large ligand, or was on Mo or a compound.", "That check is of clean faces. Among spectators only two values were checked, water's binding among O on Ru and CO's barrier to burning among O on Rh (with 0.44 of a layer, against the measured 0.5), and the mean absolute error was 0.18 eV (20% of the mean size) in rev-vdW-DF2, 0.33 (37%) in r²SCAN+rVV10, 0.18 (21%) in optB88-vdW and 0.27 (30%) in RPBE. These are too few for a pass.", "A lower arrangement may exist. A fragment that is no step's reactant has seldom had such a start.", "Of 161 random states and tops on covered faces, a search twice as long from another seed found one lower by over 0.1 eV for 29 (18%), by 1.12 eV at most, and only a higher one for 25. It found one for 1 of the 2 that had none.", "In 14 random cases with no spin in the narrower cells, VASP's r²SCAN+rVV10 gave the saddles' heights over their two ends within 0.008 eV of this program's on average (1.0% of their mean size), and 0.04 eV at worst."], "search": "The learned potential PET-MAD relaxed 66 starts, and then 32 changes to the lowest. Some were set aside, as it broke up (22 starts). Another learned potential relaxed the lowest again. DFT relaxed 4 of the proposed structures.", "reaction": "SiH4(g) → SiH3* + 0.5 H2(g)", "its_energy_eV": {"covered": {"rev-vdW-DF2": -2.29, "r²SCAN+rVV10": -2.59, "optB88-vdW": -2.05, "RPBE": -1.32, "range": "1.27 eV, 62% of their mean size (0.54 eV without RPBE)", "signs": "agree"}, "clean": {"rev-vdW-DF2": -2.43, "r²SCAN+rVV10": -2.77, "optB88-vdW": -2.26, "RPBE": -1.87}}, "rise_from_the_clean_face_eV": {"rev-vdW-DF2": 0.15, "r²SCAN+rVV10": 0.19, "optB88-vdW": 0.21, "RPBE": 0.56, "range": "0.41 eV, 148% of their mean size (0.06 eV without RPBE)", "signs": "agree"}, "in_rev-vdW-DF2": {"bonded": "Si to 5 Ru; H to 1 Ru (×2)", "bonded_on_the_clean_face": "Si to 3 Ru; H to 1 Ru (×2)", "bonds_to_the_slab_Å": {"Si1–Ru(s)": [2.41, 2.41, 2.5, 2.82, 2.85], "H2–Ru(s)": [1.68], "H3–Ru(s)": [1.74]}, "own_bonds_Å": {"Si1–H2": 1.87, "Si1–H3": 1.73, "Si1–H4": 1.51}, "bader_charge_e": 0.03, "bader_charges_e": {"Si1": 1.41, "H2": -0.29, "H3": -0.44, "H4": -0.64}, "work_function_eV": {"the_layer_alone": 2.95, "with_it": 3.0}, "wavenumbers_cm-1": "141 234 305 366 407 525 615 690 1056 1519 1720 2038", "to_the_nearest_spectators_Å": ["H3–H(l) 2.11", "H2–H(l) 2.91", "Si1–N(l) 3.39"], "structure_Å": "Si1 0.00 0.00 0.60; H2 -0.58 -1.77 0.77; H3 1.47 -0.70 1.17; H4 -0.53 0.36 1.96; Ru(s) 0.41 0.63 -1.69; Ru(s) -2.24 0.76 -0.93; Ru(s) -0.93 -1.68 -0.87; Ru(s) 1.09 2.57 0.02; Ru(s) 2.42 0.15 -0.01; H(l) 3.28 -0.35 2.21; H(l) -3.14 -2.34 2.03; N(l) 1.05 2.87 2.08"}, "notes": ["Some of the clean face's values are from a cell of another width."], "doubts": ["Some of these results are doubtful; see the notes after them."], "notes_on_the_results": {"doubts": ["In rev-vdW-DF2 3 of 4 starts of SiH3* didn't stay as they were. The lowest of those became SiH* + 2 H*, 0.62 eV below the given state, which may be short-lived.", "In rev-vdW-DF2 3 of 5 starts of SiH3* on the clean face didn't stay as they were. The lowest of those became SiH* + 2 H*, 0.84 eV below the given state, which may be short-lived."]}, "run_times": ["a search for a fragment's layers with the learned potential PET-MAD (220 atoms): 7,335 s on 16 vCPUs (AMD EPYC).", "anneals by molecular dynamics, and relaxations with a learned potential, and not DFT (160 atoms): 135 s on one shared H100.", "relaxations with a learned potential, and not DFT, 2 runs (160 to 164 atoms): 2 to 3 s each on one shared H100.", "rev-vdW-DF2 relaxation of a slab in our DFT code, 8 runs (160 to 164 atoms): 768 to 2,329 s each on 16 vCPUs (AMD EPYC, Intel Xeon).", "rev-vdW-DF2 single point on a slab in our DFT code, with a search for lower electronic states, 3 runs (160 to 164 atoms): 194 to 856 s each on 16 vCPUs (AMD EPYC, Intel Xeon).", "a search for a fragment's poses with the learned potential PET-MAD (104 atoms): 414 s on 16 vCPUs (Intel Xeon).", "a search for a fragment's poses among spectators with the learned potential PET-MAD (164 atoms): 960 s on 16 vCPUs (AMD EPYC).", "r²SCAN+rVV10 single point on a slab in our DFT code, with a search for lower electronic states, 2 runs (160 to 164 atoms): 316 to 418 s each on 16 vCPUs (AMD EPYC, Intel Xeon).", "optB88-vdW single point on a slab in our DFT code, with a search for lower electronic states, 2 runs (160 to 164 atoms): 80 to 133 s each on 16 vCPUs (AMD EPYC, Intel Xeon).", "RPBE single point on a slab in our DFT code, with a search for lower electronic states, 2 runs (160 to 164 atoms): 51 to 139 s each on 16 vCPUs (AMD EPYC, Intel Xeon).", "rev-vdW-DF2 force constants of an adsorbate by finite differences in our DFT code (164 atoms): 994 s on 16 vCPUs (AMD EPYC)."]}